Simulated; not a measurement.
{"formula": "Pb5(PO4)3Br", "space_group": "P6_3/m", "property": "shifts of the vibrations at Γ with pressure", "method": {"name": "harmonic modes at Γ, from force constants by perturbation theory in r²SCAN, in cells with 2% less and more volume, with the shape and atoms relaxed", "program": "The DFT code, with our own scripts for the modes and their slopes", "known_error": "In our tests on 14 insulators without moments, half of 62 measured slopes, all under 10 cm⁻¹ per GPa, were met within 0.4, and nine in ten within 1.1."}, "notes": ["A Grüneisen parameter is −d ln ν/d ln V, and a slope is that times the frequency over the bulk modulus, both at zero pressure and 0 K.", "A line whose frequency is imaginary or zero is given no shift.", "Under 50 cm⁻¹ neither a Grüneisen parameter nor a slope counts as a value, since a small error in the forces can change them much.", "In our tests, two codes' Grüneisen parameters differed by up to 0.15 for lines above 170 cm⁻¹, and mostly by up to 0.4 for those from 90 to 150, and none under 90 was compared. For a line near 90 cm⁻¹ that pressure softens fast, they were −5.9 and −4.4.", "Polar modes are taken at their transverse frequencies.", "A negative frequency is an imaginary one.", "The vibrations are calculated without spin–orbit coupling, which can shift them with such heavy atoms.", "The remaining notes are on the crystal's structure and ground state.", "The gap in r²SCAN is typically 20 to 30% too narrow, by our tests.", "With spin–orbit coupling a gap in r²SCAN is usually too narrow, so it needn't be nearer the real one than the gap without."], "caution": "Some of these results are doubtful; see the notes after them.", "structure": {"cell": {"a": 10.145, "c": 7.323}, "sites": [["Pb", "4f", "1/3", "2/3", 0.0063], ["Pb", "6h", 0.265, 0.0129, 0.25], ["P", "6h", 0.4139, 0.3765, 0.25], ["O", "6h", 0.1345, 0.6465, 0.25], ["O", "6h", 0.5335, 0.1261, 0.25], ["O", "12i", 0.0919, 0.3643, 0.5798], ["Br", "2b", 0, 0, 0]], "relaxed_in": "r²SCAN", "starting_structure": "a calculated one from the Materials Cloud three-dimensional crystals database, as copied in the data set Massive Atomic Diversity"}, "values": {"highest_mode_slope_cm-1_per_GPa": -1.2, "highest_mode_gruneisen_parameter": -0.06, "least_gruneisen_parameter_of_modes_from_50_cm-1": -0.6, "modes": [{"frequency_cm-1": -45, "symmetry": "Au", "allowed_in": "infrared", "gruneisen_parameter": null, "slope_cm-1_per_GPa": null, "kinetic_energy_and_motion": "Pb 47%, O 42%; stretches Pb–O"}, {"frequency_cm-1": -13, "symmetry": "E1g", "allowed_in": "Raman", "gruneisen_parameter": null, "slope_cm-1_per_GPa": null, "kinetic_energy_and_motion": "Pb 86%"}, {"frequency_cm-1": 21, "symmetry": "E2u", "allowed_in": "neither Raman nor infrared", "gruneisen_parameter": null, "slope_cm-1_per_GPa": null, "kinetic_energy_and_motion": "Pb 86%"}, {"frequency_cm-1": 41, "symmetry": "Bg", "allowed_in": "neither Raman nor infrared", "gruneisen_parameter": null, "slope_cm-1_per_GPa": null, "kinetic_energy_and_motion": "Pb 95%"}, {"frequency_cm-1": 45, "symmetry": "E1g", "allowed_in": "Raman", "gruneisen_parameter": null, "slope_cm-1_per_GPa": null, "kinetic_energy_and_motion": "Pb 88%"}, {"frequency_cm-1": 46, "symmetry": "E2g", "allowed_in": "Raman", "gruneisen_parameter": null, "slope_cm-1_per_GPa": null, "kinetic_energy_and_motion": "Pb 97%"}, {"frequency_cm-1": 46, "symmetry": "E1u", "allowed_in": "infrared", "gruneisen_parameter": null, "slope_cm-1_per_GPa": null, "kinetic_energy_and_motion": "Pb 74%, Br 16%"}, {"frequency_cm-1": 47, "symmetry": "Ag", "allowed_in": "Raman", "gruneisen_parameter": null, "slope_cm-1_per_GPa": null, "kinetic_energy_and_motion": "Pb 94%"}, {"frequency_cm-1": 51, "symmetry": "Bu", "allowed_in": "neither Raman nor infrared", "gruneisen_parameter": 2.8, "slope_cm-1_per_GPa": 2.6, "kinetic_energy_and_motion": "Pb 82%"}, {"frequency_cm-1": 59, "symmetry": "Bg", "allowed_in": "neither Raman nor infrared", "gruneisen_parameter": 0.8, "slope_cm-1_per_GPa": 0.9, "kinetic_energy_and_motion": "Pb 72%, O 28%"}, {"frequency_cm-1": 59, "symmetry": "Au", "allowed_in": "infrared", "gruneisen_parameter": 4.2, "slope_cm-1_per_GPa": 4.3, "kinetic_energy_and_motion": "Pb 67%, O 20%"}, {"frequency_cm-1": 60, "symmetry": "E2u", "allowed_in": "neither Raman nor infrared", "gruneisen_parameter": 1.9, "slope_cm-1_per_GPa": 2.0, "kinetic_energy_and_motion": "Pb 94%"}, {"frequency_cm-1": 63, "symmetry": "E2g", "allowed_in": "Raman", "gruneisen_parameter": 0.8, "slope_cm-1_per_GPa": 0.9, "kinetic_energy_and_motion": "Pb 94%"}, {"frequency_cm-1": 72, "symmetry": "Bu", "allowed_in": "neither Raman nor infrared", "gruneisen_parameter": -0.6, "slope_cm-1_per_GPa": -0.8, "kinetic_energy_and_motion": "Pb 83%"}, {"frequency_cm-1": 74, "symmetry": "E1u", "allowed_in": "infrared", "gruneisen_parameter": 0.8, "slope_cm-1_per_GPa": 1.1, "kinetic_energy_and_motion": "Pb 74%, O 17%"}, {"frequency_cm-1": 74, "symmetry": "E1g", "allowed_in": "Raman", "gruneisen_parameter": 0.3, "slope_cm-1_per_GPa": 0.4, "kinetic_energy_and_motion": "O 60%, Pb 21%, P 20%; shifts PO₄ groups"}, {"frequency_cm-1": 79, "symmetry": "E2u", "allowed_in": "neither Raman nor infrared", "gruneisen_parameter": 2.1, "slope_cm-1_per_GPa": 2.9, "kinetic_energy_and_motion": "Br 43%, O 36%, Pb 15%"}, {"frequency_cm-1": 81, "symmetry": "Au", "allowed_in": "infrared", "gruneisen_parameter": 3.4, "slope_cm-1_per_GPa": 4.8, "kinetic_energy_and_motion": "Br 85%"}, {"frequency_cm-1": 89, "symmetry": "Ag", "allowed_in": "Raman", "gruneisen_parameter": 0.3, "slope_cm-1_per_GPa": 0.4, "kinetic_energy_and_motion": "Pb 76%, O 18%"}, {"frequency_cm-1": 101, "symmetry": "E1u", "allowed_in": "infrared", "gruneisen_parameter": 2.8, "slope_cm-1_per_GPa": 4.9, "kinetic_energy_and_motion": "Br 47%, Pb 46%"}, {"frequency_cm-1": 102, "symmetry": "Bu", "allowed_in": "neither Raman nor infrared", "gruneisen_parameter": -0.6, "slope_cm-1_per_GPa": -1.1, "kinetic_energy_and_motion": "O 48%, Pb 28%, Br 17%"}, {"frequency_cm-1": 103, "symmetry": "E2g", "allowed_in": "Raman", "gruneisen_parameter": 1.0, "slope_cm-1_per_GPa": 1.9, "kinetic_energy_and_motion": "Pb 64%, O 29%"}, {"frequency_cm-1": 109, "symmetry": "Ag", "allowed_in": "Raman", "gruneisen_parameter": 0.7, "slope_cm-1_per_GPa": 1.4, "kinetic_energy_and_motion": "Pb 97%"}, {"frequency_cm-1": 109, "symmetry": "Bg", "allowed_in": "neither Raman nor infrared", "gruneisen_parameter": 1.0, "slope_cm-1_per_GPa": 2.0, "kinetic_energy_and_motion": "O 70%, Pb 30%; turns PO₄ groups"}, {"frequency_cm-1": 115, "symmetry": "E2g", "allowed_in": "Raman", "gruneisen_parameter": -0.5, "slope_cm-1_per_GPa": -1.0, "kinetic_energy_and_motion": "O 60%, Pb 28%"}, {"frequency_cm-1": 116, "symmetry": "E1u", "allowed_in": "infrared", "gruneisen_parameter": 1.3, "slope_cm-1_per_GPa": 2.7, "kinetic_energy_and_motion": "O 50%, Pb 21%, Br 16%"}, {"frequency_cm-1": 116, "symmetry": "E1g", "allowed_in": "Raman", "gruneisen_parameter": 0.3, "slope_cm-1_per_GPa": 0.7, "kinetic_energy_and_motion": "O 88%; turns PO₄ groups"}, {"frequency_cm-1": 121, "symmetry": "Bu", "allowed_in": "neither Raman nor infrared", "gruneisen_parameter": 0.9, "slope_cm-1_per_GPa": 1.9, "kinetic_energy_and_motion": "Pb 67%, Br 31%"}, {"frequency_cm-1": 122, "symmetry": "E2u", "allowed_in": "neither Raman nor infrared", "gruneisen_parameter": 2.9, "slope_cm-1_per_GPa": 6.2, "kinetic_energy_and_motion": "Br 43%, O 41%, P 16%"}, {"frequency_cm-1": 132, "symmetry": "Au", "allowed_in": "infrared", "gruneisen_parameter": 1.1, "slope_cm-1_per_GPa": 2.6, "kinetic_energy_and_motion": "O 89%; turns PO₄ groups"}, {"frequency_cm-1": 136, "symmetry": "Ag", "allowed_in": "Raman", "gruneisen_parameter": 1.1, "slope_cm-1_per_GPa": 2.7, "kinetic_energy_and_motion": "O 74%, P 19%; shifts PO₄ groups"}, {"frequency_cm-1": 137, "symmetry": "Bu", "allowed_in": "neither Raman nor infrared", "gruneisen_parameter": 1.6, "slope_cm-1_per_GPa": 4.0, "kinetic_energy_and_motion": "Br 48%, Pb 36%"}, {"frequency_cm-1": 146, "symmetry": "E1u", "allowed_in": "infrared", "gruneisen_parameter": 1.0, "slope_cm-1_per_GPa": 2.5, "kinetic_energy_and_motion": "O 75%, P 17%; shifts PO₄ groups"}, {"frequency_cm-1": 151, "symmetry": "Ag", "allowed_in": "Raman", "gruneisen_parameter": 1.5, "slope_cm-1_per_GPa": 4.0, "kinetic_energy_and_motion": "O 57%, Pb 23%, P 20%; shifts PO₄ groups"}, {"frequency_cm-1": 152, "symmetry": "E2g", "allowed_in": "Raman", "gruneisen_parameter": 1.0, "slope_cm-1_per_GPa": 2.8, "kinetic_energy_and_motion": "O 70%, P 19%; shifts PO₄ groups"}, {"frequency_cm-1": 153, "symmetry": "Bg", "allowed_in": "neither Raman nor infrared", "gruneisen_parameter": 1.8, "slope_cm-1_per_GPa": 4.7, "kinetic_energy_and_motion": "O 76%, P 21%; shifts PO₄ groups"}, {"frequency_cm-1": 153, "symmetry": "E2u", "allowed_in": "neither Raman nor infrared", "gruneisen_parameter": 1.5, "slope_cm-1_per_GPa": 4.0, "kinetic_energy_and_motion": "O 88%; turns PO₄ groups"}, {"frequency_cm-1": 162, "symmetry": "Au", "allowed_in": "infrared", "gruneisen_parameter": 1.1, "slope_cm-1_per_GPa": 3.0, "kinetic_energy_and_motion": "O 95%; turns PO₄ groups"}, {"frequency_cm-1": 169, "symmetry": "E1g", "allowed_in": "Raman", "gruneisen_parameter": 1.6, "slope_cm-1_per_GPa": 4.9, "kinetic_energy_and_motion": "O 95%; turns PO₄ groups"}, {"frequency_cm-1": 184, "symmetry": "E2u", "allowed_in": "neither Raman nor infrared", "gruneisen_parameter": 0.81, "slope_cm-1_per_GPa": 2.6, "kinetic_energy_and_motion": "O 91%; turns PO₄ groups"}, {"frequency_cm-1": 194, "symmetry": "Bu", "allowed_in": "neither Raman nor infrared", "gruneisen_parameter": 1.26, "slope_cm-1_per_GPa": 4.3, "kinetic_energy_and_motion": "O 78%, P 20%; shifts PO₄ groups"}, {"frequency_cm-1": 198, "symmetry": "Ag", "allowed_in": "Raman", "gruneisen_parameter": 0.8, "slope_cm-1_per_GPa": 2.8, "kinetic_energy_and_motion": "O 85%"}, {"frequency_cm-1": 203, "symmetry": "Bg", "allowed_in": "neither Raman nor infrared", "gruneisen_parameter": 1.25, "slope_cm-1_per_GPa": 4.5, "kinetic_energy_and_motion": "O 84%, P 16%; turns PO₄ groups"}, {"frequency_cm-1": 214, "symmetry": "E2g", "allowed_in": "Raman", "gruneisen_parameter": 0.38, "slope_cm-1_per_GPa": 1.4, "kinetic_energy_and_motion": "O 74%, P 21%; shifts PO₄ groups"}, {"frequency_cm-1": 215, "symmetry": "Bu", "allowed_in": "neither Raman nor infrared", "gruneisen_parameter": -0.12, "slope_cm-1_per_GPa": -0.4, "kinetic_energy_and_motion": "O 70%, P 27%; shifts PO₄ groups"}, {"frequency_cm-1": 222, "symmetry": "E1u", "allowed_in": "infrared", "gruneisen_parameter": 0.43, "slope_cm-1_per_GPa": 1.7, "kinetic_energy_and_motion": "O 72%; stretches Pb–O"}, {"frequency_cm-1": 375, "symmetry": "E2u", "allowed_in": "neither Raman nor infrared", "gruneisen_parameter": 0.29, "slope_cm-1_per_GPa": 1.9, "kinetic_energy_and_motion": "O 100%; bends PO₄ groups"}, {"frequency_cm-1": 378, "symmetry": "Bg", "allowed_in": "neither Raman nor infrared", "gruneisen_parameter": 0.37, "slope_cm-1_per_GPa": 2.5, "kinetic_energy_and_motion": "O 100%; bends PO₄ groups"}, {"frequency_cm-1": 383, "symmetry": "E1g", "allowed_in": "Raman", "gruneisen_parameter": 0.48, "slope_cm-1_per_GPa": 3.2, "kinetic_energy_and_motion": "O 100%; bends PO₄ groups"}, {"frequency_cm-1": 408, "symmetry": "Ag", "allowed_in": "Raman", "gruneisen_parameter": -0.25, "slope_cm-1_per_GPa": -1.8, "kinetic_energy_and_motion": "O 99%; bends PO₄ groups"}, {"frequency_cm-1": 413, "symmetry": "E2g", "allowed_in": "Raman", "gruneisen_parameter": 0.17, "slope_cm-1_per_GPa": 1.2, "kinetic_energy_and_motion": "O 99%; bends PO₄ groups"}, {"frequency_cm-1": 418, "symmetry": "E1u", "allowed_in": "infrared", "gruneisen_parameter": 0.09, "slope_cm-1_per_GPa": 0.7, "kinetic_energy_and_motion": "O 99%; bends PO₄ groups"}, {"frequency_cm-1": 423, "symmetry": "Au", "allowed_in": "infrared", "gruneisen_parameter": 0.5, "slope_cm-1_per_GPa": 3.7, "kinetic_energy_and_motion": "O 100%; bends PO₄ groups"}, {"frequency_cm-1": 429, "symmetry": "Bu", "allowed_in": "neither Raman nor infrared", "gruneisen_parameter": -0.05, "slope_cm-1_per_GPa": -0.4, "kinetic_energy_and_motion": "O 97%; bends PO₄ groups"}, {"frequency_cm-1": 527, "symmetry": "Au", "allowed_in": "infrared", "gruneisen_parameter": 0.09, "slope_cm-1_per_GPa": 0.8, "kinetic_energy_and_motion": "O 74%, P 26%; bends PO₄ groups"}, {"frequency_cm-1": 527, "symmetry": "E2u", "allowed_in": "neither Raman nor infrared", "gruneisen_parameter": 0.13, "slope_cm-1_per_GPa": 1.2, "kinetic_energy_and_motion": "O 76%, P 24%; bends PO₄ groups"}, {"frequency_cm-1": 534, "symmetry": "E1u", "allowed_in": "infrared", "gruneisen_parameter": 0.03, "slope_cm-1_per_GPa": 0.3, "kinetic_energy_and_motion": "O 72%, P 28%; bends PO₄ groups"}, {"frequency_cm-1": 536, "symmetry": "E2g", "allowed_in": "Raman", "gruneisen_parameter": 0.08, "slope_cm-1_per_GPa": 0.7, "kinetic_energy_and_motion": "O 70%, P 30%; bends PO₄ groups"}, {"frequency_cm-1": 539, "symmetry": "Bu", "allowed_in": "neither Raman nor infrared", "gruneisen_parameter": 0.1, "slope_cm-1_per_GPa": 1.0, "kinetic_energy_and_motion": "O 70%, P 30%; bends PO₄ groups"}, {"frequency_cm-1": 544, "symmetry": "E1g", "allowed_in": "Raman", "gruneisen_parameter": 0.09, "slope_cm-1_per_GPa": 0.8, "kinetic_energy_and_motion": "O 77%, P 23%; bends PO₄ groups"}, {"frequency_cm-1": 545, "symmetry": "Ag", "allowed_in": "Raman", "gruneisen_parameter": 0.12, "slope_cm-1_per_GPa": 1.2, "kinetic_energy_and_motion": "O 73%, P 26%; bends PO₄ groups"}, {"frequency_cm-1": 558, "symmetry": "Bg", "allowed_in": "neither Raman nor infrared", "gruneisen_parameter": 0.16, "slope_cm-1_per_GPa": 1.6, "kinetic_energy_and_motion": "O 83%, P 17%; bends PO₄ groups"}, {"frequency_cm-1": 566, "symmetry": "E1u", "allowed_in": "infrared", "gruneisen_parameter": 0.11, "slope_cm-1_per_GPa": 1.1, "kinetic_energy_and_motion": "O 75%, P 25%; bends PO₄ groups"}, {"frequency_cm-1": 570, "symmetry": "Bu", "allowed_in": "neither Raman nor infrared", "gruneisen_parameter": 0.17, "slope_cm-1_per_GPa": 1.7, "kinetic_energy_and_motion": "O 83%, P 17%; bends PO₄ groups"}, {"frequency_cm-1": 573, "symmetry": "Ag", "allowed_in": "Raman", "gruneisen_parameter": 0.16, "slope_cm-1_per_GPa": 1.6, "kinetic_energy_and_motion": "O 74%, P 25%; bends PO₄ groups"}, {"frequency_cm-1": 574, "symmetry": "E2g", "allowed_in": "Raman", "gruneisen_parameter": 0.06, "slope_cm-1_per_GPa": 0.6, "kinetic_energy_and_motion": "O 78%, P 22%; bends PO₄ groups"}, {"frequency_cm-1": 903, "symmetry": "Bu", "allowed_in": "neither Raman nor infrared", "gruneisen_parameter": 0.46, "slope_cm-1_per_GPa": 7.3, "kinetic_energy_and_motion": "O 85%, P 15%; stretches P–O"}, {"frequency_cm-1": 904, "symmetry": "Ag", "allowed_in": "Raman", "gruneisen_parameter": 0.53, "slope_cm-1_per_GPa": 8.4, "kinetic_energy_and_motion": "O 78%, P 22%; stretches P–O"}, {"frequency_cm-1": 911, "symmetry": "E2g", "allowed_in": "Raman", "gruneisen_parameter": 0.51, "slope_cm-1_per_GPa": 8.2, "kinetic_energy_and_motion": "O 82%, P 18%; stretches P–O"}, {"frequency_cm-1": 916, "symmetry": "E1u", "allowed_in": "infrared", "gruneisen_parameter": 0.45, "slope_cm-1_per_GPa": 7.3, "kinetic_energy_and_motion": "O 91%; stretches P–O"}, {"frequency_cm-1": 944, "symmetry": "Ag", "allowed_in": "Raman", "gruneisen_parameter": 0.33, "slope_cm-1_per_GPa": 5.4, "kinetic_energy_and_motion": "O 80%, P 20%; stretches P–O"}, {"frequency_cm-1": 945, "symmetry": "E2g", "allowed_in": "Raman", "gruneisen_parameter": 0.38, "slope_cm-1_per_GPa": 6.3, "kinetic_energy_and_motion": "O 76%, P 24%; stretches P–O"}, {"frequency_cm-1": 951, "symmetry": "Bu", "allowed_in": "neither Raman nor infrared", "gruneisen_parameter": 0.43, "slope_cm-1_per_GPa": 7.2, "kinetic_energy_and_motion": "O 73%, P 27%; stretches P–O"}, {"frequency_cm-1": 951, "symmetry": "E1u", "allowed_in": "infrared", "gruneisen_parameter": 0.37, "slope_cm-1_per_GPa": 6.1, "kinetic_energy_and_motion": "O 67%, P 33%; stretches P–O antisymmetrically"}, {"frequency_cm-1": 980, "symmetry": "E2u", "allowed_in": "neither Raman nor infrared", "gruneisen_parameter": 0.4, "slope_cm-1_per_GPa": 7.0, "kinetic_energy_and_motion": "O 56%, P 44%; stretches P–O antisymmetrically"}, {"frequency_cm-1": 987, "symmetry": "Au", "allowed_in": "infrared", "gruneisen_parameter": 0.37, "slope_cm-1_per_GPa": 6.5, "kinetic_energy_and_motion": "O 57%, P 43%; stretches P–O antisymmetrically"}, {"frequency_cm-1": 987, "symmetry": "E1g", "allowed_in": "Raman", "gruneisen_parameter": 0.38, "slope_cm-1_per_GPa": 6.6, "kinetic_energy_and_motion": "O 56%, P 44%; stretches P–O antisymmetrically"}, {"frequency_cm-1": 988, "symmetry": "Bg", "allowed_in": "neither Raman nor infrared", "gruneisen_parameter": 0.42, "slope_cm-1_per_GPa": 7.3, "kinetic_energy_and_motion": "O 55%, P 45%; stretches P–O antisymmetrically"}, {"frequency_cm-1": 1031, "symmetry": "E2g", "allowed_in": "Raman", "gruneisen_parameter": 0.0, "slope_cm-1_per_GPa": 0.0, "kinetic_energy_and_motion": "O 55%, P 45%; stretches P–O antisymmetrically"}, {"frequency_cm-1": 1035, "symmetry": "E1u", "allowed_in": "infrared", "gruneisen_parameter": -0.01, "slope_cm-1_per_GPa": -0.1, "kinetic_energy_and_motion": "O 54%, P 46%; stretches P–O antisymmetrically"}, {"frequency_cm-1": 1041, "symmetry": "Ag", "allowed_in": "Raman", "gruneisen_parameter": -0.06, "slope_cm-1_per_GPa": -1.1, "kinetic_energy_and_motion": "O 55%, P 45%; stretches P–O antisymmetrically"}, {"frequency_cm-1": 1089, "symmetry": "Bu", "allowed_in": "neither Raman nor infrared", "gruneisen_parameter": -0.06, "slope_cm-1_per_GPa": -1.2, "kinetic_energy_and_motion": "O 55%, P 45%; stretches P–O antisymmetrically"}], "bulk_modulus_GPa": 57, "percent_change_of_axes_for_1_percent_of_volume": {"a": 0.41, "c": 0.18}}, "ground_state": {"method": "r²SCAN", "program": "dft", "energy_above_hull_meV_per_atom": 0, "magnetic_order": "none"}, "notes_on_the_results": {"notes": ["The lowest frequency is too near zero to tell whether the crystal would distort, since for such a vibration a real one under 60 cm⁻¹ can't be told from an imaginary one.", "Its harmonic spectrum, by frozen waves, has a mode of 46i cm⁻¹ at M, so the crystal may distort at 0 K, and all of this is for the undistorted structure.", "The remaining notes are on the crystal's structure and ground state.", "The ground state's band edges weren't searched for again with spin–orbit coupling, so its gap with that may be too wide."]}, "run_times": {"this_property": ["r²SCAN relaxation in a fixed cell, 5 runs (42 atoms, 80 k-points): from 17 s (1 step) to 43 s (6 steps) on 16 vCPUs (AMD EPYC), summing to 2.4 min.", "r²SCAN DFPT Γ-point phonons with their ground state, 3 runs (42 atoms, 36 k-points): 5.1 to 5.3 min each on 16 vCPUs (Intel Xeon), summing to 16 min.", "Together these used 4.8 vCPU-hours."]}}